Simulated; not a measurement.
{"formula": "Ba2GdPaO6", "space_group": "Fm-3m", "property": "relaxed structure and formation energy", "method": {"name": "r²SCAN", "program": "dft", "known_error": "On compounds of Pa to Cm in our tests, with or without rVV10, it missed over 50 measured formation enthalpies by 0.07 to 0.08 eV per atom and 147 volumes by 2.2% on average. Its competing phases and elements may have used any of our builds. Put on one zero, their energies agreed within 0.13 meV per atom in nine of ten, but about one magnetic run in fifty ended in another state."}, "notes": ["A learned potential took the relaxation's first steps, and DFT finished it. No distortion of lower symmetry was looked for, except any that an order of spins or orbitals brings, so the crystal may be unstable against one.", "The values with spin–orbit coupling rest on a further run, with no atom moved and the spins started along c. All the others leave it out. With Pa to Cm we haven't tested the coupling's effect on the formation energy against measurement, and it can differ much between functionals and between programs.", "The hull is built from a list of measured and predicted phases of these elements, in the same method. Most of those were relaxed by a learned potential and then loosely by DFT, which in a few left the potential's cell as it was.", "In our tests the cohesive energies of Th to Cm missed by up to 1 eV per atom.", "Few compounds of Pa have been made, so a missing competing phase is likelier than usual.", "The relaxed crystal is itself among the listed phases, one from the Materials Project.", "Protactinium has no stable isotope, so this crystal is radioactive.", "The gap in r²SCAN is typically 20 to 30% too narrow, by our tests.", "With spin–orbit coupling a gap in r²SCAN is usually too narrow, so it needn't be nearer the real one than the gap without.", "r²SCAN can choose the wrong magnetic order, or give one to a crystal that really has none."], "caution": "Some of these results are doubtful; see the notes after them.", "values": {"formation_energy_eV_per_atom": -3.556, "energy_above_hull_meV_per_atom": 44, "cohesive_energy_eV_per_atom": 6.71, "band_gap_eV": 3.59, "gap_is_direct": true, "least_direct_gap_eV": 3.59, "density_g_per_cm3": 7.24, "volume_Å3_per_atom": 17.4, "magnetic_order": "ferromagnetic", "kind_of_order_is_decided_in_this_method": false, "net_moment_μB_per_formula_unit": 7.0, "formation_energy_with_spin_orbit_eV_per_atom": -3.569, "band_gap_with_spin_orbit_eV": 3.35, "dimensions_of_bonding": 3, "is_polar": false, "nearest_neighbours_Å": {"Pa–O": 2.17, "Gd–O": 2.26, "Ba–O": 3.13}, "neighbours": {"Ba": "12 O at 3.13 Å [BaO₁₂ cuboctahedron]", "Gd": "6 O at 2.26 Å [GdO₆ octahedron]", "Pa": "6 O at 2.17 Å [PaO₆ octahedron]", "O": "1 Pa at 2.17 Å, 1 Gd at 2.26 Å and 4 Ba at 3.13 Å"}, "shortest_distances_of_other_pairs_Å": {"Ba–Gd": 3.84, "Ba–Pa": 3.84}, "lowest_mixture_of_other_formulas": [{"formula": "Ba4Pa2O9", "space_group": "P2_1/c", "share_of_atoms": 0.75, "formation_energy_eV_per_atom": -3.489, "structure_is_by_analogy": true}, {"formula": "Gd2O3", "space_group": "Ia-3", "share_of_atoms": 0.25, "formation_energy_eV_per_atom": -3.722, "structure_is_from": "the Materials Project"}], "energy_above_that_mixture_meV_per_atom": -9}, "structure": {"cell": {"a": 8.862}, "sites": [["Ba", "8c", 0.25, 0.25, 0.25], ["Gd", "4a", 0, 0, 0], ["Pa", "4b", 0.5, 0.5, 0.5], ["O", "24e", 0.2556, 0, 0]], "relaxed_in": "r²SCAN", "before_relaxation": {"source": "a calculated one from the Materials Project", "space_group": "Fm-3m", "cell": {"a": 8.872}, "sites": [["Ba", "8c", 0.25, 0.25, 0.25], ["Gd", "4a", 0, 0, 0], ["Pa", "4b", 0.5, 0.5, 0.5], ["O", "24e", 0.2557, 0, 0]]}}, "notes_on_the_results": {"notes": ["Another state ties with parallel spins, which are shown by convention.", "The lowest orders that were compared lie within 1 meV per magnetic atom of each other, so in this method the crystal would order only below about 10 K, if at all, unless other pairs of spins couple more strongly.", "Through its 12 O, Ba shares faces with 6 Ba, 4 Gd and 4 Pa, and corners with 12 Ba. Through its 6 O, Gd shares faces with 8 Ba, and corners with 6 Pa. Through its 6 O, Pa shares faces with 8 Ba, and corners with 6 Gd.", "The formation energy is relative to bcc Ba, ferromagnetic hcp Gd, tetragonal Pa and O₂ molecules.", "The crystal lies 44 meV per atom above another structure of this formula, one built by analogy with a form of Ba₂NdTaO₆, in space group C2/m. That structure has a formation energy of −3.600 eV per atom and 17.0 Å³ per atom, and is listed with 10 atoms in its primitive cell. On its own mesh of k-points, that structure's gap is 3.6 eV in r²SCAN (a full calculation may find another magnetic order, and a gap that differs by about 1 eV).", "The magnetic order is undecided, since the lowest states are too close to rank with confidence.", "The gap depends on the order: in r²SCAN and on the same k-points, another state, with opposed spins and no net moment, has a gap that is 0.06 eV wider.", "The band gap is direct, at X. Both edges of the gap belong to the majority spin. The conduction bands are as low at L, to within 0.01 eV."]}, "run_times": {"relaxation_and_ground_state": ["r²SCAN single point, 6 runs (spin-polarised): from 10 s (10 atoms, 4×4×4 k-mesh) to 37 s (20 atoms, 108 k-points) on 4 vCPUs, summing to 1.9 min.", "r²SCAN relaxation (10 atoms, 4×4×4 k-mesh, spin-polarised, 5 steps): 13 s on 4 vCPUs (Intel Xeon 6975P-C).", "r²SCAN single point with band energies (10 atoms, 6×6×6 k-mesh, bands at 33 k-points, spin-polarised): 3 s on one H100 GPU.", "r²SCAN single point with band energies, 2 runs (10 atoms, 6×6×6 k-mesh, spin-polarised): 8 s (bands at 11 k-points) and 17 s (bands at 27 k-points) on 16 vCPUs.", "r²SCAN single point with band energies (10 atoms, 4×4×4 k-mesh, bands at 11 k-points, spin-polarised): 17 s on 4 vCPUs (Intel Xeon Platinum 8375C).", "r²SCAN+SOC single point with band energies (10 atoms, 4×4×4 k-mesh, bands at 11 k-points): 23 s on 4 vCPUs (Intel Xeon 6975P-C).", "r²SCAN+SOC single point with band energies (10 atoms, 4×4×4 k-mesh, with a search for the band edges over many further k-points): 4 s on one H100 GPU.", "Together these used 18 vCPU-minutes and 6 s of an H100."]}}